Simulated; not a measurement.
{"formula": "FePaMoO6", "space_group": "P-31c", "property": "relaxed structure and formation energy", "method": {"name": "r²SCAN+U (U = 2.5 eV on Fe and 2.7 eV on Mo)", "program": "dft", "known_error": "On oxides and halides with a U in our tests, it missed measured formation enthalpies by 0.03 eV per atom and volumes by 1% on average."}, "notes": ["A learned potential took the relaxation's first steps, and DFT finished it. No distortion of lower symmetry was looked for, except any that an order of spins or orbitals brings, so the crystal may be unstable against one.", "The values with spin–orbit coupling rest on a further run, with no atom moved and the spins started along c. All the others leave it out. With Pa to Cm we haven't tested the coupling's effect on the formation energy against measurement, and it can differ much between functionals and between programs.", "The hull is built from a list of measured and predicted phases of these elements, in the same method. Most of those were relaxed by a learned potential and then loosely by DFT, which in a few left the potential's cell as it was.", "The energies of the metals with a U, and of O₂, F₂ and Cl₂, each have a shift that is fitted to measured formation enthalpies.", "The formation energy is relative to Fe's fitted energy, tetragonal Pa, Mo's fitted energy and O₂'s fitted energy.", "Our list of phases has no other structure of this formula, so none was compared.", "Few compounds of Pa have been made, so a missing competing phase is likelier than usual.", "Protactinium has no stable isotope, so this crystal is radioactive.", "The gap in r²SCAN+U may be too narrow, but a U on Mo or W can also open a gap in a crystal that is really a metal.", "r²SCAN+U can choose the wrong magnetic order, or give one to a crystal that really has none."], "caution": "Some of these results are doubtful; see the notes after them.", "values": {"formation_energy_eV_per_atom": -2.494, "energy_above_hull_meV_per_atom": 201, "band_gap_eV": 0.67, "gap_is_direct": true, "least_direct_gap_eV": 0.67, "density_g_per_cm3": 7.24, "volume_Å3_per_atom": 12.2, "magnetic_order": "ferrimagnetic", "kind_of_order_is_decided_in_this_method": true, "net_moment_μB_per_formula_unit": 3.0, "formation_energy_with_spin_orbit_eV_per_atom": -2.506, "band_gap_with_spin_orbit_eV": 0.66, "dimensions_of_bonding": 3, "is_polar": false, "nearest_neighbours_Å": {"Mo–O": 2.03, "Fe–O": 2.09, "Pa–O": 2.18}, "neighbours": {"Fe": "6 O at 2.09 Å [FeO₆ octahedron, angles 85 to 95°]", "Pa": "6 O at 2.18 Å [PaO₆ octahedron, angles 81 to 98°]", "Mo": "6 O at 2.03 Å [MoO₆ octahedron, angles 83 to 94°]", "O": "1 Mo at 2.03 Å, 1 Fe at 2.09 Å and 1 Pa at 2.18 Å"}, "shortest_distances_of_other_pairs_Å": {"Pa–Mo": 3.11, "Fe–Pa": 3.8, "Fe–Mo": 3.8}, "lowest_mixture_of_other_formulas": [{"formula": "Pa2O5", "space_group": "R-3m", "share_of_atoms": 0.389, "formation_energy_eV_per_atom": -3.954, "structure_is_from": "our own calculations"}, {"formula": "MoO2", "space_group": "P4_2/mnm", "share_of_atoms": 0.333, "formation_energy_eV_per_atom": -2.052, "structure_is_from": "the Materials Project"}, {"formula": "Fe2O3", "space_group": "R-3c", "share_of_atoms": 0.278, "formation_energy_eV_per_atom": -1.703, "structure_is_from": "the Materials Project"}], "energy_above_that_mixture_meV_per_atom": 201}, "structure": {"cell": {"a": 5.39, "c": 8.731}, "sites": [["Fe", "2b", 0, 0, 0], ["Pa", "2c", "1/3", "2/3", 0.25], ["Mo", "2d", "2/3", "1/3", 0.25], ["O", "12i", 0.0221, 0.3404, 0.6261]], "relaxed_in": "r²SCAN+U (U = 2.5 eV on Fe and 2.7 eV on Mo)", "before_relaxation": {"source": "a calculated one from the Alexandria database", "space_group": "P-31c", "cell": {"a": 5.441, "c": 8.897}, "sites": [["Fe", "2b", 0, 0, 0], ["Pa", "2c", "1/3", "2/3", 0.25], ["Mo", "2d", "2/3", "1/3", 0.25], ["O", "12i", 0.0165, 0.3348, 0.6263]]}}, "notes_on_the_results": {"notes": ["Through its 6 O, Fe shares corners with 6 Pa and 6 Mo. Through its 6 O, Pa shares edges with 3 Mo, and corners with 6 Fe. Through its 6 O, Mo shares edges with 3 Pa, and corners with 6 Fe.", "Occupations of the d shells' natural orbitals, out of 1 for each spin, with U = 2.5 eV on Fe and 2.7 eV on Mo: Fe, majority 1.00 × 3, 0.99 × 2 and minority 0.27 × 2, 0.10, 0.07 × 2; Mo, majority 0.91 × 2, 0.36 × 2, 0.28 and minority 0.34 × 2, 0.21, 0.19 × 2.", "The electrons with a U may settle in several states, and this is the lowest that a search found in this cell.", "The band gap is direct, at Γ. Both edges of the gap belong to the minority spin.", "Spin–orbit coupling changes the gap by at most a third, and on average narrows the direct gaps by under a third of the least one, so the bands are taken not to be inverted by it."]}, "run_times": {"relaxation_and_ground_state": ["The learned potential PET-OMat, first guess at the structure, which DFT may not use (18 atoms): 10 s on 4 vCPUs (Intel Xeon).", "r²SCAN+U single point, 12 runs (18 atoms): from 15 s (75 k-points, light settings) to 69 s (108 k-points, spin-polarised, light settings) on 4 vCPUs, summing to 8.2 min.", "r²SCAN+U single point, 12 runs (spin-polarised): from 25 s (18 atoms, 245 k-points) to 3.5 min (72 atoms, 24 k-points, light settings) on 16 vCPUs (Intel Xeon), summing to 13 min.", "r²SCAN+U search for the lowest filling of the orbitals, 2 runs (18 atoms, 18 k-points, spin-polarised, light settings): 15 s to 2.6 min each on 4 vCPUs (Intel Xeon).", "r²SCAN+U relaxation, 2 runs (18 atoms, spin-polarised): 67 s (81 k-points, 5 steps) and 1.9 min (144 k-points, 6 steps) on 16 vCPUs (Intel Xeon).", "r²SCAN+U single point with band energies, 2 runs (18 atoms, 245 k-points, spin-polarised): 17 s (bands at 3 k-points) and 61 s (bands at 73 k-points) on 16 vCPUs (Intel Xeon).", "r²SCAN+U single point with band energies (18 atoms, 75 k-points, bands at 13 k-points, spin-polarised): 55 s on 4 vCPUs (Intel Xeon).", "r²SCAN+U+SOC single point with band energies, 2 runs (18 atoms, 75 k-points): 1.9 min (bands at 13 k-points) and 3.8 min (with a search for the band edges over many further k-points) on 16 vCPUs (Intel Xeon).", "Together these used 7.0 vCPU-hours."]}}